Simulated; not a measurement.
{"formula": "Bi12CoO20", "space_group": "I23", "property": "electronic permittivity and Born charges", "method": {"name": "HSE06 perturbation theory, with the ions held, on the structure from r²SCAN+U (U = 2.3 eV on Co), in its magnetic order", "program": "dft", "known_error": "In our tests of HSE06 on 15 magnetic insulators, beside four in which it gave no value or didn't finish, the electronic permittivity was typically 6% from the measured one, and no crystal's mean error was much over 10%, except in two compounds of Eu, whose values were 20 and 51% too high."}, "notes": ["The indices and the reflectance, at normal incidence, hold well below the gap and above the vibrations, and the polarisability is by Clausius and Mossotti's relation.", "Tensors have x along a and y in the plane of a and b, and a Born tensor is that of the atom at its site's listed position, with a row for each direction of the field. An element's sites are numbered in the structure's order.", "The structure's stability wasn't tested in HSE06.", "The values leave out spin–orbit coupling.", "The remaining notes are on the crystal's structure and ground state.", "In our tests on oxides, the gap in r²SCAN with a U missed measured ones by 0.5 eV on average, and was about as often too wide as too narrow.", "r²SCAN+U can choose the wrong magnetic order, or give one to a crystal that really has none."], "caution": "Some of these results are doubtful; see the notes after them.", "structure": {"cell": {"a": 10.189}, "sites": [["Bi", "24f", 0.0164, 0.1765, 0.6817], ["Co", "2a", 0, 0, 0], ["O", "8c", 0.1023, 0.1023, 0.1023], ["O", "8c", 0.3043, 0.3043, 0.3043], ["O", "24f", 0.012, 0.3671, 0.2519]], "relaxed_in": "r²SCAN+U (U = 2.3 eV on Co)", "starting_structure": "a calculated one from the Materials Project"}, "values": {"electronic_permittivity": 5.73, "refractive_index": 2.39, "principal_refractive_indices": [2.394, 2.394, 2.394], "birefringence": 0.0, "reflectance_below_the_gap": 0.169, "electronic_polarisability_Å3_per_formula_unit": 77.3, "electronic_permittivity_tensor": [[5.73, 0, 0], [0, 5.73, 0], [0, 0, 5.73]], "born_charges_e": [{"site": "Bi", "mean": 4.36, "tensor": [[4.3, -0.17, 0.15], [0.16, 3.59, -0.45], [-0.11, -0.88, 5.19]]}, {"site": "Co", "mean": 2.96}, {"site": "O1", "mean": -2.63, "tensor": [[-2.63, -0.52, -0.42], [-0.42, -2.63, -0.52], [-0.52, -0.42, -2.63]]}, {"site": "O2", "mean": -2.82, "tensor": [[-2.82, 0.68, 0.81], [0.81, -2.82, 0.68], [0.68, 0.81, -2.82]]}, {"site": "O3", "mean": -2.79, "tensor": [[-3.1, -1.01, -0.23], [-0.34, -3.62, -0.17], [-0.17, -0.29, -1.65]]}]}, "ground_state": {"method": "r²SCAN+U", "program": "dft", "energy_above_hull_meV_per_atom": 14, "magnetic_order": "ferromagnetic", "kind_of_order_is_decided_in_this_method": false}, "notes_on_the_results": {"notes": ["Where the gap without exact exchange is narrow or closed, as it is here, HSE06's electronic permittivity can be far off. In our test on PbS, as HSE06 relaxed it, it was 24% too low.", "The remaining notes are on the crystal's structure and ground state.", "The magnetic order is undecided, since the lowest states are too close to rank with confidence. The spins lie 8.8 Å or more apart and hardly couple, so they would be paramagnetic at all but the lowest temperatures.", "The gap depends on the order: in r²SCAN+U and on the same k-points, another state, with opposed spins and no net moment, has a gap that is 0.12 eV wider."]}, "run_times": {"this_property": ["HSE06 single point (33 atoms, 3×3×3 k-mesh, spin-polarised): 3.8 min on 16 vCPUs (Intel Xeon).", "HSE06 DFPT permittivity and Born charges with their ground state (33 atoms, 3×3×3 k-mesh, further k-points of its own for the field's response, spin-polarised): 21 min on 32 vCPUs (Intel Xeon).", "Together these used 12 vCPU-hours."]}}